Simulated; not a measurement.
{"formula": "RbAgI3", "space_group": "Cmc2_1", "property": "orbital make-up of the electronic states", "method": {"name": "r²SCAN+rVV10, with Löwdin's projections of the states", "program": "our DFT code", "known_error": "In our tests on 61 crystals, our DFT code and VASP agreed within 0.05 eV on a centre and 1 point on a share nine times in ten, but another choice of orbitals often changes a share by 10 to 60% of itself, and typically moves a centre by 0.1 eV, or by 0.3 for an early metal's d and 0.7 for a metal's p."}, "notes": ["Our DFT code projects the states on free atoms' orbitals, made orthogonal by Löwdin's method, and our own script averages over energy, so counts and shares are approximate.", "A shell's centre is the mean energy of the middle 80% of its filled states, over all its element's atoms, and its marks are the means around their 10% and 90% points. Its count includes its share of the bonds, so a formally empty shell has one too.", "Energies are from the Fermi level, and states are counted down to −12 eV, or −17 for Rb 4p and I 5p. A shell may have gaps between its marks, so its centre is a mean and needn't be a level. Weight in a distant band can pull a mark far out, and the centre too.", "Densities of states are of both spins, and are converged to about 5%, except beside narrow peaks and in dips. Those at the Fermi level are averaged over about 0.1 eV, so beside a steep edge they take in its tail.", "The empty d shell of Rb isn't projected on, though those of Ca, Sr and Ba are. So the other atoms' figures take in part of that weight, and can read up to about a fifth higher than they would beside one of those three.", "The rest of the states lies in shells that aren't named, such as most elements' outer s, or in no orbital, as between the atoms. Most metals' empty p shells aren't projected on, so their neighbours' counts and shares take in part of that weight.", "These states are calculated without spin–orbit coupling, which would split I 5p and Rb 4p."], "caution": "The crystal's structure or ground state is in some doubt; see the notes after the results.", "structure": {"cell": {"a": 6.623, "b": 19.064, "c": 7.071}, "sites": [["Rb", "4a", 0, 0.1515, 0], ["Ag", "4a", 0, 0.4347, 0.121], ["I", "4a", 0, 0.4266, 0.5205], ["I", "8b", 0.2426, 0.1755, 0.5003]], "relaxed_in": "r²SCAN+rVV10", "starting_structure": "a calculated one from the Alexandria database"}, "values": {"filled_shells": {"Rb 4p": {"electrons_per_atom": 6.0, "centre_eV": -10.98, "lower_mark_eV": -11.0, "upper_mark_eV": -10.9}, "Ag 4d": {"electrons_per_atom": 9.9, "centre_eV": -3.34, "lower_mark_eV": -4.1, "upper_mark_eV": -1.5}, "I 5p": {"electrons_per_atom": 5.4, "centre_eV": -2.31, "lower_mark_eV": -4.2, "upper_mark_eV": -0.9}}, "states_at_the_fermi_level_per_eV_per_atom": 0.11, "mean_states_per_eV_per_atom_in_ranges_from_the_fermi_level": {"−1.5 to 0 eV": 0.75, "−0.3 to 0 eV": 0.13, "0 to 0.3 eV": 0.11, "0 to 1.5 eV": 0.13}, "shares_at_the_fermi_level_percent": {"I 5p": 89, "Ag 4d": 6, "the rest": 5}, "states_at_the_fermi_level_per_eV_per_atom_of_its_element": {"Ag 4d": 0.033, "I 5p": 0.16}}, "ground_state": {"method": "r²SCAN+rVV10", "program": "our DFT code", "energy_above_hull_meV_per_atom": 88, "magnetic_order": "none"}, "notes_on_the_results": {"notes": ["Within 1.5 eV of the Fermi level the density of states, per eV and atom and averaged over about 0.1 eV, is highest (1.57) at −1.45 eV. It stays above half of that from −2.78 to −0.73 eV, which reaches beyond those 1.5 eV. Within 1.5 eV of the Fermi level it is lowest (0.000) at the upper end of that range.", "The remaining notes are on the crystal's structure and ground state.", "Another structure of this formula, one built by analogy with a form of RbAuI₃, in space group C2/m, lies 60 meV per atom below the crystal.", "By the formula's charges, there are holes on its Ag or its anions, which r²SCAN+rVV10 may spread too far. So the real crystal may have moments or a gap, as most other salts with such holes do in our calculations."]}, "run_times": {"this_property": ["Our DFT code, r²SCAN+rVV10 single point with density of states (10 atoms, 180 k-points, 1,210-point k-mesh for the density of states): 2.1 min on 16 vCPUs (Intel Xeon)."]}}